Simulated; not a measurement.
{"material": "amorphous SiO₂/largely crystalline HfO₂ with an oxide layer of 50% Al and 50% Bi", "family": "dipole layers between amorphous silica and largely crystalline hafnia", "design": {"dopant": "Bi", "codopant": "Al", "share": 50}, "added_cations_1e14_per_cm2": {"Al": 3.63, "Bi": 3.63}, "method": "Learned potentials made this structure. NEP89 quenched the two films, and PET-MAD relaxed them, and then, with every mass set to 25 u, melted the middle of the stack at 5000 K, held it at 3200 K for 4.5 ps, cooled it to 1400 K in 9 ps and then to 100 K, and relaxed it. r²SCAN at 500 eV (PAW, Γ point, dipole correction) then relaxed it for up to 12 steps, towards 0.12 eV/Å. Atoms tagged 0 stayed where the potentials put them, and those tagged 2 moved as one body. The undoped stacks' and crystalline oxides' values were calculated beforehand in the DFT code, with the same PAW files. A threshold shift is the vacuum step of a blank, which is the same stack with a layer of HfO₂, less this stack's.", "check_against_measurements": "This method missed its check: for six elements, differences between mean shifts were 0.32 V off, where 0.25 was allowed and predicting no change gives 0.44. That supports a large change's direction, and not its size. The other quantities are unchecked. Measured with Al alone, in other stacks: +40 mV for each 10¹⁴/cm² (Suarez-Segovia et al., IEEE Electron Device Letters), and +0.12 V for 0.56 nm of its oxide (Zheng et al., IEEE Transactions on Electron Devices, 2022). No measured shift was compared for Bi.", "limits": "There is no silicon channel, gate metal or fixed charge, and the layer was put at the interface by hand. The potentials have no explicit long-range electrostatics. PET-MAD's energies favour large dipoles more than r²SCAN's do, so it probably exaggerates differences between layers. The slab's free faces can set its gap. The melt's height is fixed by an assumed volume for each oxide, which the added thickness mostly repeats.", "note": "This is one small glass. Its step scatters from glass to glass by 0.6 to 1.2 V, depending on the layer, so only the mean of many is a prediction. A state's shares are as the DFT code divides it among the atoms, and another division would give other shares.", "zero_of_the_shifts": "The blank only adds HfO₂ to HfO₂, which should shift nothing, yet its vacuum step lies 0.26 ± 0.05 V from that of the stack with no layer, for an unknown cause. So the zero of these shifts is unsure by about that much, and those from the blank were mostly more negative than the measured ones.", "threshold_shift_of_all_cells_V": {"mean": -0.333, "standard_error": 0.073, "cells": 126, "mean_from_the_stack_with_no_layer": -0.07}, "r2SCAN": {"vacuum_step_hafnia_less_silica_eV": 0.045, "slab_gap_eV": 2.599, "highest_filled_state_shares": {"O": 0.96, "Si": 0.0, "Hf": 0.04, "Al": 0.0, "Bi": 0.0}, "lowest_empty_state_shares": {"O": 0.41, "Si": 0.02, "Hf": 0.01, "Al": 0.01, "Bi": 0.56}, "threshold_shift_V": -1.1, "largest_force_left_eV_per_angstrom": 0.094, "dopants": {"Al": {"effective_coordination_number": 3.88, "oxygen_bond_angstrom": 1.776, "share_of_its_oxygens_on_Si": 0.46, "share_of_its_oxygens_on_Hf": 0.38}, "Bi": {"effective_coordination_number": 3.05, "oxygen_bond_angstrom": 2.126, "share_of_its_oxygens_on_Si": 0.25, "share_of_its_oxygens_on_Hf": 0.58}}, "Si_O_Si_bridges": 43, "oxygens_on_one_Si": 10, "O_O_bonds": 0}, "structure_from_the_learned_potentials": {"cell_angstrom": [10.5, 10.5, 29.0], "elements": "O Si O O O Si Si Si Si O O Si O O Si O O Si O O O Si O O O O O Si Si Si O O O O O Si O Si O Si O O O Si Si O O O Si Si O O Si O Si O O O O O O Si O O Si O O O O O O Si Hf O O Hf O Hf O Hf O O Hf O Hf O O O O O Hf Hf Hf O O Hf O O O Hf O Hf O Hf O O O O Hf Hf Hf Hf O Hf O O O Hf O O O O O Hf O Hf O O O O Hf O O O O Hf O O O O O Hf O O O O Al Al O Al O O O Bi O O O Al Bi O Bi O O Bi", "tags": "00010110100001111010110111100011010001011100000110011110100001100101011122221121112222111111222122112222111122111222211221212211111221112122221111111111111111111111", "positions_angstrom": [[9.705, 2.914, 5.303], [5.353, 4.503, 6.714], [2.316, 9.972, 5.828], [4.608, 3.862, 10.866], [0.91, 6.389, 7.644], [4.503, 6.874, 11.87], [2.868, 9.529, 12.106], [0.956, 6.766, 6.045], [8.506, 4.478, 9.944], [6.154, 0.969, 7.91], [7.594, 1.298, 5.742], [10.492, 2.656, 8.454], [0.578, 3.699, 7.358], [8.078, 0.678, 10.752], [4.268, 2.348, 11.273], [1.592, 7.588, 9.75], [5.196, 5.852, 15.193], [9.18, 1.547, 6.08], [5.653, 10.099, 9.978], [6.654, 5.392, 6.335], [0.156, 1.688, 11.363], [4.582, 4.801, 14.006], [1.204, 1.643, 8.832], [2.492, 0.166, 10.96], [4.798, 6.284, 10.379], [5.521, 1.631, 12.008], [6.242, 0.371, 17.062], [7.882, 5.614, 7.34], [3.874, 9.891, 6.365], [2.011, 6.292, 8.83], [7.916, 3.605, 11.196], [8.62, 6.032, 10.386], [5.508, 2.968, 6.197], [3.43, 3.832, 14.602], [10.183, 0.298, 5.73], [0.75, 9.684, 6.294], [4.953, 0.424, 5.662], [8.355, 7.418, 9.531], [9.308, 1.839, 7.678], [2.518, 2.588, 13.969], [0.284, 9.906, 10.346], [3.073, 2.39, 12.404], [0.666, 5.363, 5.222], [6.073, 1.426, 6.344], [3.725, 6.947, 6.527], [9.153, 5.271, 6.496], [5.13, 4.514, 8.335], [2.609, 4.959, 9.53], [1.086, 0.824, 10.365], [10.303, 4.247, 6.037], [4.221, 5.457, 6.07], [9.848, 3.57, 9.655], [0.578, 8.775, 9.248], [6.657, 9.893, 12.465], [4.291, 4.906, 9.683], [3.804, 10.355, 7.929], [0.972, 3.024, 13.973], [2.442, 7.147, 5.591], [4.506, 8.368, 6.29], [0.769, 9.697, 7.927], [0.193, 8.203, 5.828], [7.022, 9.965, 10.854], [3.488, 8.111, 11.625], [7.91, 7.113, 7.991], [4.909, 0.551, 8.879], [3.852, 5.767, 12.896], [7.689, 4.542, 8.562], [4.165, 1.708, 9.754], [3.37, 6.848, 8.123], [1.606, 9.234, 13.057], [9.732, 8.015, 9.117], [5.488, 0.375, 13.05], [0.947, 6.554, 23.34], [0.939, 2.551, 21.772], [0.947, 5.077, 21.956], [4.445, 1.3, 23.352], [9.532, 9.685, 20.207], [2.486, 8.62, 18.329], [2.697, 5.403, 23.772], [1.135, 0.371, 16.348], [10.273, 0.604, 14.795], [8.65, 2.498, 13.236], [6.195, 3.963, 22.246], [6.197, 0.151, 23.778], [0.944, 1.296, 23.352], [7.943, 10.33, 21.958], [0.111, 8.34, 15.346], [2.662, 4.374, 20.109], [2.638, 6.869, 19.46], [5.088, 7.048, 18.255], [6.313, 8.876, 18.032], [4.329, 0.408, 19.897], [7.946, 6.552, 23.343], [4.442, 7.8, 21.764], [0.945, 10.332, 21.95], [9.773, 3.334, 17.886], [2.694, 2.593, 23.726], [7.94, 2.553, 21.766], [5.506, 8.452, 16.119], [9.581, 8.447, 18.68], [6.198, 7.843, 23.72], [7.945, 1.301, 23.35], [4.446, 10.328, 21.963], [2.695, 3.961, 22.25], [9.759, 4.316, 20.053], [5.914, 7.254, 12.556], [2.815, 9.47, 20.129], [9.394, 3.031, 15.988], [6.195, 9.214, 22.248], [9.694, 9.217, 22.236], [4.448, 0.235, 16.099], [2.718, 3.119, 18.287], [7.765, 7.379, 18.448], [4.446, 6.547, 23.347], [2.689, 7.846, 23.717], [9.688, 2.597, 23.728], [7.941, 7.802, 21.757], [0.945, 5.716, 19.712], [1.055, 4.51, 18.044], [9.696, 5.408, 23.77], [4.445, 5.076, 21.957], [4.326, 9.74, 18.195], [9.696, 7.848, 23.707], [4.361, 5.642, 19.619], [4.442, 2.549, 21.767], [2.694, 9.214, 22.242], [2.967, 1.713, 19.572], [8.303, 4.69, 17.919], [8.694, 1.917, 18.733], [6.246, 9.59, 20.058], [8.088, 5.639, 19.612], [9.697, 0.153, 23.768], [6.196, 5.401, 23.771], [9.753, 6.85, 19.976], [4.254, 4.442, 18.066], [7.94, 0.48, 19.824], [2.691, 0.151, 23.771], [6.223, 4.95, 20.119], [7.945, 5.08, 21.955], [0.948, 7.802, 21.754], [6.192, 2.594, 23.721], [9.694, 3.965, 22.251], [6.061, 1.592, 19.521], [2.898, 7.103, 16.609], [8.155, 9.814, 18.146], [8.138, 5.437, 13.621], [4.629, 6.944, 16.528], [7.524, 3.934, 13.002], [2.671, 1.287, 14.965], [8.924, 1.996, 11.501], [4.149, 1.959, 17.144], [0.713, 9.663, 17.967], [5.858, 3.993, 13.48], [7.005, 7.021, 14.261], [2.702, 9.689, 16.401], [5.637, 0.795, 14.565], [7.578, 8.484, 10.44], [9.934, 2.391, 14.488], [1.011, 6.469, 15.99], [4.047, 10.144, 13.004], [6.269, 2.453, 17.607], [1.13, 2.027, 17.392], [0.587, 7.134, 17.917], [10.154, 9.342, 13.586]]}, "structure_after_r2SCAN": {"cell_angstrom": [10.5, 10.5, 29.0], "elements": "O Si O O O Si Si Si Si O O Si O O Si O O Si O O O Si O O O O O Si Si Si O O O O O Si O Si O Si O O O Si Si O O O Si Si O O Si O Si O O O O O O Si O O Si O O O O O O Si Hf O O Hf O Hf O Hf O O Hf O Hf O O O O O Hf Hf Hf O O Hf O O O Hf O Hf O Hf O O O O Hf Hf Hf Hf O Hf O O O Hf O O O O O Hf O Hf O O O O Hf O O O O Hf O O O O O Hf O O O O Al Al O Al O O O Bi O O O Al Bi O Bi O O Bi", "tags": "00010110100001111010110111100011010001011100000110011110100001100101011122221121112222111111222122112222111122111222211221212211111221112122221111111111111111111111", "positions_angstrom": [[9.705, 2.914, 5.303], [5.353, 4.503, 6.714], [2.316, 9.972, 5.828], [4.723, 3.957, 10.811], [0.91, 6.389, 7.644], [4.658, 7.021, 11.759], [3.009, 9.64, 12.124], [0.956, 6.766, 6.045], [8.517, 4.497, 9.933], [6.154, 0.969, 7.91], [7.594, 1.298, 5.742], [10.492, 2.656, 8.454], [0.578, 3.699, 7.358], [8.135, 0.734, 10.598], [4.368, 2.447, 11.18], [1.618, 7.585, 9.758], [5.442, 6.007, 15.011], [9.18, 1.547, 6.08], [5.666, 10.112, 9.968], [6.654, 5.392, 6.335], [0.183, 1.701, 11.347], [4.732, 4.972, 13.89], [1.204, 1.643, 8.832], [2.555, 0.256, 10.982], [4.848, 6.388, 10.268], [5.643, 1.706, 11.835], [6.553, 0.588, 16.778], [7.882, 5.614, 7.34], [3.874, 9.891, 6.365], [2.011, 6.292, 8.83], [7.919, 3.616, 11.153], [8.655, 6.052, 10.361], [5.508, 2.968, 6.197], [3.513, 4.078, 14.483], [10.183, 0.298, 5.73], [0.75, 9.684, 6.294], [4.953, 0.424, 5.662], [8.389, 7.436, 9.508], [9.308, 1.839, 7.678], [2.646, 2.812, 13.839], [0.368, 9.902, 10.366], [3.19, 2.534, 12.302], [0.666, 5.363, 5.222], [6.073, 1.426, 6.344], [3.725, 6.947, 6.527], [9.153, 5.271, 6.496], [5.13, 4.514, 8.335], [2.631, 4.98, 9.543], [1.133, 0.844, 10.372], [10.303, 4.247, 6.037], [4.221, 5.457, 6.07], [9.859, 3.581, 9.646], [0.613, 8.779, 9.256], [6.787, 9.982, 12.39], [4.32, 4.986, 9.659], [3.804, 10.355, 7.929], [1.088, 3.186, 13.821], [2.442, 7.147, 5.591], [4.506, 8.368, 6.29], [0.769, 9.697, 7.927], [0.193, 8.203, 5.828], [7.088, 10.022, 10.77], [3.671, 8.283, 11.543], [7.91, 7.113, 7.991], [4.909, 0.551, 8.879], [3.992, 5.943, 12.794], [7.689, 4.542, 8.562], [4.192, 1.768, 9.688], [3.37, 6.848, 8.123], [1.784, 9.274, 13.093], [9.776, 8.008, 9.1], [5.648, 0.515, 12.94], [1.301, 6.8, 23.027], [1.292, 2.798, 21.459], [1.3, 5.323, 21.643], [4.798, 1.546, 23.04], [9.868, 9.923, 19.899], [2.79, 8.87, 18.06], [3.05, 5.649, 23.459], [1.404, 0.681, 16.182], [10.494, 0.726, 14.673], [8.725, 2.528, 13.155], [6.548, 4.209, 21.933], [6.55, 0.397, 23.466], [1.297, 1.542, 23.039], [8.296, 10.576, 21.645], [0.101, 8.315, 15.244], [3.002, 4.621, 19.8], [3.004, 7.124, 19.223], [5.422, 7.322, 18.03], [6.653, 9.126, 17.729], [4.673, 0.66, 19.6], [8.299, 6.798, 23.03], [4.795, 8.046, 21.452], [1.298, 10.578, 21.638], [10.109, 3.597, 17.671], [3.047, 2.839, 23.414], [8.294, 2.799, 21.454], [5.848, 8.597, 15.832], [9.895, 8.696, 18.37], [6.551, 8.089, 23.407], [8.298, 1.547, 23.038], [4.8, 10.574, 21.65], [3.048, 4.207, 21.938], [10.124, 4.569, 19.738], [6.116, 7.32, 12.364], [3.146, 9.746, 19.823], [9.572, 3.138, 15.83], [6.548, 9.461, 21.935], [10.048, 9.463, 21.924], [4.692, 0.497, 15.905], [3.073, 3.407, 18.016], [8.088, 7.628, 18.156], [4.799, 6.794, 23.034], [3.042, 8.092, 23.404], [10.041, 2.843, 23.416], [8.294, 8.049, 21.445], [1.293, 6.027, 19.469], [1.398, 4.862, 17.715], [10.05, 5.654, 23.457], [4.798, 5.322, 21.644], [4.655, 9.98, 17.891], [10.049, 8.094, 23.394], [4.709, 5.894, 19.345], [4.795, 2.795, 21.454], [3.047, 9.46, 21.93], [3.335, 1.986, 19.282], [8.692, 5.004, 17.611], [9.002, 2.194, 18.487], [6.586, 9.839, 19.751], [8.427, 5.908, 19.317], [10.05, 0.399, 23.455], [6.549, 5.647, 23.458], [10.076, 7.114, 19.693], [4.565, 4.769, 17.735], [8.28, 0.715, 19.545], [3.044, 0.397, 23.458], [6.575, 5.178, 19.803], [8.298, 5.326, 21.642], [1.301, 8.048, 21.441], [6.546, 2.84, 23.408], [10.047, 4.211, 21.938], [6.408, 1.836, 19.218], [3.214, 7.344, 16.35], [8.492, 10.083, 17.843], [8.272, 5.46, 13.5], [4.933, 7.138, 16.328], [7.605, 3.968, 12.951], [2.878, 1.533, 14.82], [8.954, 2.025, 11.43], [4.488, 2.234, 16.891], [1.009, 9.951, 17.735], [5.928, 4.058, 13.36], [7.248, 7.152, 14.075], [2.95, 9.944, 16.176], [5.893, 1.08, 14.384], [7.635, 8.545, 10.365], [10.073, 2.49, 14.336], [1.343, 6.559, 15.855], [4.201, 10.286, 13.002], [6.671, 2.661, 17.306], [1.434, 2.353, 17.197], [0.993, 7.438, 17.717], [10.292, 9.409, 13.55]]}, "run_times": ["melt and quench of 2 cells with the learned potential PET-MAD, 64 runs (164 atoms): 3,528 to 5,524 s each on 4 vCPUs (AMD EPYC).", "r²SCAN relaxation, 128 runs (164 atoms): 132 to 892 s each on 16 vCPUs (AMD EPYC, Intel Xeon).", "HSE06 single point, 4 runs (164 atoms): 434 to 742 s each on 16 vCPUs (AMD EPYC, Intel Xeon)."]}